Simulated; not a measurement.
{"property": "how strain changes a hop's barrier", "host": "fluorite-type CaF2", "formula": "CaF2", "defect": "Cl on a site of F paired with a vacancy of F", "symbol": "Cl_F–v_F", "method": "Plane-wave PAW DFT, in a supercell of 120 sites with one k-point away from Γ, Gaussian smearing of 0.01 eV and no symmetry, at 0 K and without vibrations, dispersion or spin–orbit coupling. The starts are the lowest form and the highest saddle of the lowest path for long-range travel that a search with elastic bands had found in r²SCAN, without strain and with an older build. That path keeps the vacancy within 3.9 Å of the guest. r²SCAN relaxed the atoms to 0.005 eV/Å without strain, and to 0.01 at each strain of the series. The saddle, to twice those forces, came from a minimum-mode search that tested its curvature and order once but not its ends, and was mostly followed by relaxations across that mode and our own Newton steps along it. HSE06 and PBEsol each moved the atoms again, without strain. Each method has its own lattice and elastic constants, and its cutoff's middle is 570 eV in r²SCAN, 510 eV in HSE06 and 510 eV in PBEsol. Each relaxed cell was searched for lower electronic states. A strained one starts from the unstrained structure and magnetic order, so another form may come lower under strain. Dipoles come from the stress less the perfect supercell's, averaged over the defect's own symmetry. Charged formation energies have Kumagai and Oba's correction, with r²SCAN's static permittivity and its slope in the strain. Their dipoles take the band edge's own slope, in place of the program's estimated offset. A barrier is a plain difference of energies.", "known_error": "This kind missed its check against measurements. The main methods missed five measured migration volumes, all small, by 93% of their mean size on average. Only one was in a host with a gap, germanium, where r²SCAN has the right sign but over twice the size. No saddle's anisotropy was checked. A migration volume can depend on the supercell's size, mostly in oxides and Ge. In r²SCAN a larger supercell changed 13 of 77 migration volumes by over 10% and 0.5 Å³, with a median of 19% among those. Ten of them were among the 32 in oxides, and two among the five in Ge.", "definitions": "Strain and stress are positive in tension. The conventional cell's a lies along x and its b in the plane of x and y, and tensors are listed as xx, yy, zz, yz, xz and xy. The elastic dipole is minus the formation energy's slope in the strain, with the atoms' chemical potentials fixed. The relaxation volume is that energy's slope in the pressure, where 1 Å³ is 6.24 meV/GPa. It's the crystal's change of volume at a fixed number of sites. An atom's listed neighbours are only its nearest, and may leave out bonds that are over about a tenth longer. So these volumes and the series leave out the new site that a vacancy's atom may take elsewhere, which its formation volume and enthalpy would include. A charged defect's values depend on where its electrons go, and have the Fermi level tied to the valence band's top unless they name the conduction band. Where a strain splits either edge, dipoles and slopes take its mean. The barrier is the saddle's energy over the lowest form's, which needn't lie beside it, and leaves out the defect's formation. The migration dipole is the saddle's less the mean over the lowest form's orientations, and a positive migration volume means that pressure raises the barrier. Under biaxial strain the crystal is a film on the named plane with a free face, and under uniaxial stress a bar along the named direction with free sides, both by linear elasticity. Slopes are for the printed orientation under each equivalent plane or direction. The series takes at each sign the one that lowers the energy most, as if the defect could turn, and does so for the form and the saddle separately, so it gives the easiest copy of this hop, which needn't be enough for long-range travel. The barrier's slopes hold only while a strain splits the lowest form's orientations by less than kT.", "notes": ["This charge needn't be the stable one at a given Fermi level."], "host_crystal": {"space_group": "Fm-3m", "a_b_c_Å": {"r²SCAN": [5.438, 5.438, 5.438], "HSE06": [5.468, 5.468, 5.468], "PBEsol": [5.42, 5.42, 5.42]}, "volume_per_atom_Å3": {"r²SCAN": 13.4, "HSE06": 13.62, "PBEsol": 13.27}, "bulk_modulus_GPa": {"r²SCAN": 89, "HSE06": 83, "PBEsol": 86}, "elastic_constants_in_r²SCAN_GPa": {"C11": 172, "C12": 48, "C44": 35}, "band_gap_eV": {"r²SCAN": 8.03, "HSE06": 9.34, "PBEsol": 7.24}, "gap_under_pressure_meV_per_GPa": {"r²SCAN": 67.1, "HSE06": 76.0, "PBEsol": 67.5}}, "lowest_form": {"charge": 1, "net_spin_μB": 0, "structure_in_r²SCAN": {"point_group_within_0.1_Å": "mm2", "in_words": "One Cl has 2 Ca at 2.52 Å, 2 Ca at 2.77 Å and 4 F at 2.86 to 2.88 Å, and lies 0.52 Å from a site of F, which in the perfect crystal has 4 neighbours at a mean 2.35 Å. A site of F, which in the perfect crystal has 4 neighbours at a mean 2.35 Å, is empty, with 2 Ca at 2.49 Å and 2 Ca at 2.74 Å from its middle. The host's other largest moves are Ca by 0.46 Å and Ca by 0.46 Å.", "nearest_atoms_Å": ["Cl 0.00 -0.01 -1.10", "Ca -1.44 -1.44 2.52", "Ca 1.45 1.45 2.53", "Ca -1.68 1.69 -0.27", "Ca 1.69 -1.68 -0.26", "Ca -1.42 -1.41 -3.03", "Ca 1.41 1.41 -3.02", "F -2.81 0.10 -1.64", "F 0.10 -2.83 -1.62", "F 2.82 -0.10 -1.62", "F -0.09 2.82 -1.62"]}, "Bader_charges_and_volumes_in_r²SCAN": "Cl -0.76 e and 26.9 Å³; the perfect host's Ca +1.69 e and 11.3 Å³; the perfect host's F -0.85 e and 14.4 Å³", "elastic_dipole_eV": {"r²SCAN": [10.2, 10.2, 5.9, 0.0, 0.0, -3.9], "HSE06": [9.8, 9.8, 6.0, 0.0, 0.0, -3.4], "PBEsol": [9.5, 9.5, 5.8, 0.0, 0.0, -3.4]}, "relaxation_volume_Å3": {"r²SCAN": 15.7, "HSE06": 16.3, "PBEsol": 15.3}, "relaxation_volume_with_the_Fermi_level_at_the_conduction_band_Å3": {"r²SCAN": 26.4, "HSE06": 28.5, "PBEsol": 26.2}}, "saddle": {"charge": 1, "net_spin_μB": 0, "structure_in_r²SCAN": {"point_group_within_0.1_Å": "1", "in_words": "One Cl has 4 Ca at 2.55 to 2.68 Å and 5 F at 2.84 to 2.98 Å, and lies 0.27 Å from a site of F, which in the perfect crystal has 4 neighbours at a mean 2.35 Å. One F lies between the sites, with 2 Ca at 2.17 to 2.20 Å. A site of F, which in the perfect crystal has 4 neighbours at a mean 2.35 Å, is empty, with 4 Ca at 2.49 to 2.51 Å from its middle. A site of F, which in the perfect crystal has 4 neighbours at a mean 2.35 Å, is empty, with 2 Ca at 2.35 to 2.47 Å and 2 Ca at 2.67 to 2.68 Å from its middle. The host's other largest moves are F by 0.44 Å, Ca by 0.42 Å and Ca by 0.38 Å.", "nearest_atoms_Å": ["Cl 0.96 -0.10 -1.93", "F -0.21 0.30 0.88", "Ca -0.35 -1.55 2.02", "Ca -0.53 1.65 -0.82", "Ca 2.27 1.30 1.91", "F -1.94 0.11 -1.86", "Ca -3.14 1.34 1.98", "Ca -3.19 -1.53 -0.94", "Ca 2.61 -1.74 -0.84", "Ca -0.40 -1.59 -3.67", "Ca 2.42 1.34 -3.64", "F 1.06 -2.92 -2.21", "F 3.81 -0.18 -2.20", "F 0.96 2.77 -2.23", "F 1.00 -0.11 -4.91"]}, "Bader_charges_and_volumes_in_r²SCAN": "Cl -0.76 e and 25.9 Å³; F -0.85 e and 16.9 Å³", "elastic_dipole_eV": {"r²SCAN": [10.1, 13.0, 9.6, 0.7, -1.4, -3.2], "HSE06": [9.8, 12.5, 9.5, 0.9, -1.4, -2.8], "PBEsol": [9.6, 12.2, 9.2, 0.7, -1.3, -2.9]}, "relaxation_volume_Å3": {"r²SCAN": 19.5, "HSE06": 20.4, "PBEsol": 19.2}, "relaxation_volume_with_the_Fermi_level_at_the_conduction_band_Å3": {"r²SCAN": 30.3, "HSE06": 32.6, "PBEsol": 30.0}}, "hop": {"largest_moves_between_its_ends": "F by (1.9, 0.2, 0.2) Å", "barrier_eV": {"r²SCAN": 0.5, "HSE06": 0.44, "PBEsol": 0.45}, "migration_dipole_eV": {"r²SCAN": [1.4, 4.3, 0.9, 0.7, -1.4, -3.2], "HSE06": [1.4, 4.0, 1.0, 0.9, -1.4, -2.8], "PBEsol": [1.4, 4.0, 0.9, 0.7, -1.3, -2.9]}, "migration_volume_Å3": {"r²SCAN": 3.9, "HSE06": 4.1, "PBEsol": 3.9}, "slopes_of_the_barrier": {"meV_per_%_of_biaxial_strain": {"(0 0 1)": {"r²SCAN": -52, "HSE06": -49, "PBEsol": -49}, "(0 1 0)": {"r²SCAN": 1, "HSE06": -3, "PBEsol": -1}, "(1 0 0)": {"r²SCAN": -43, "HSE06": -43, "PBEsol": -42}}, "meV_per_%_of_strain_under_uniaxial_stress": {"[1 1 0]": {"r²SCAN": 33, "HSE06": 29, "PBEsol": 30}, "[1 -1 0]": {"r²SCAN": -61, "HSE06": -54, "PBEsol": -55}, "[1 0 -1]": {"r²SCAN": -21, "HSE06": -21, "PBEsol": -20}, "[0 1 1]": {"r²SCAN": -22, "HSE06": -25, "PBEsol": -22}, "[1 0 1]": {"r²SCAN": 21, "HSE06": 19, "PBEsol": 19}, "[0 1 -1]": {"r²SCAN": -1, "HSE06": 2, "PBEsol": 0}}}, "classical_rates_with_an_assumed_prefactor_of_1e13_per_s": {"at_400_°C": {"log10_of_hops_per_s": {"r²SCAN": 9.2, "HSE06": 9.7, "PBEsol": 9.6}, "factor_at_1_GPa_of_pressure": {"r²SCAN": 0.66, "HSE06": 0.64, "PBEsol": 0.66}, "range_of_the_methods_in_decades": 0.5}}}, "agreement_of_the_methods": "Each of the defect's volumes and slopes has 3 methods. Of the 12 that aren't close to zero, they agree on every sign, and their range is a median 7% of the largest size.", "series_in_r²SCAN": {"hydrostatic_pressure": {"volume_change_%": [-1.5, 0.0, 1.5], "pressure_GPa": [1.39, 0.0, -1.29], "lowest_form": {"mean_distance_from_Cl_to_its_4_nearest_Ca_Å": [2.638, 2.648, 2.658], "mean_distance_from_an_empty_site_of_F_to_its_neighbours_Å": [2.604, 2.617, 2.63]}, "saddle": {"mean_distance_from_Cl_to_its_4_nearest_Ca_Å": [2.599, 2.612, 2.625], "mean_distance_from_an_empty_site_of_F_to_its_neighbours_less_any_that_has_left_its_site_Å": [2.511, 2.524, 2.537]}, "barrier_eV": [0.538, 0.505, 0.473]}, "biaxial_strain_on_(0 0 1)_unless_another_is_named": {"strain_%": [-2.0, -1.0, 0.0, 1.0, 2.0], "stress_GPa": [-4.1, -1.99, 0.0, 1.87, 3.64], "volume_change_per_unit_strain": 1.44, "lowest_form": {"plane": ["(0 1 0)", "(0 1 0)", null, "(0 0 1)", "(0 0 1)"], "mean_distance_from_Cl_to_its_4_nearest_Ca_Å": [2.639, 2.643, 2.648, 2.664, 2.681], "mean_distance_from_an_empty_site_of_F_to_its_neighbours_Å": [2.594, 2.606, 2.617, 2.631, 2.646]}, "saddle": {"plane": ["(0 1 0)", "(0 1 0)", null, "(0 0 1)", "(0 0 1)"], "mean_distance_from_Cl_to_its_4_nearest_Ca_Å": [2.596, 2.603, 2.612, 2.628, 2.643], "mean_distance_from_an_empty_site_of_F_to_its_neighbours_less_any_that_has_left_its_site_Å": [2.497, 2.51, 2.524, 2.537, 2.55]}, "barrier_eV": [0.543, 0.525, 0.505, 0.496, 0.483]}, "uniaxial_stress_along_[1 1 0]_unless_another_is_named": {"strain_%": [-1.0, 0.0, 1.0], "stress_GPa": [-1.04, 0.0, 1.02], "volume_change_per_unit_strain": 0.38, "lowest_form": {"direction": ["[1 1 0]", null, "[1 -1 0]"], "mean_distance_from_Cl_to_its_4_nearest_Ca_Å": [2.653, 2.648, 2.662], "mean_distance_from_an_empty_site_of_F_to_its_neighbours_Å": [2.616, 2.617, 2.623]}, "saddle": {"direction": ["[1 1 0]", null, "[1 -1 0]"], "mean_distance_from_Cl_to_its_4_nearest_Ca_Å": [2.614, 2.612, 2.621], "mean_distance_from_an_empty_site_of_F_to_its_neighbours_less_any_that_has_left_its_site_Å": [2.521, 2.524, 2.528]}, "barrier_eV": [0.516, 0.505, 0.512]}}, "run_times": ["r²SCAN relaxation and search for lower states of the perfect supercell, in the DFT code (120 atoms): 142 s on 8 vCPUs (AMD EPYC).", "r²SCAN relaxation and search for lower states, in the DFT code (119 atoms): 215 s on 8 vCPUs (Intel Xeon).", "r²SCAN relaxations and searches for lower states under strain of the perfect supercell, in the DFT code, 5 runs (120 atoms): 189 to 493 s each on 8 vCPUs (AMD EPYC).", "r²SCAN relaxations and searches for lower states under strain, in the DFT code (119 atoms): 5,536 s on 8 vCPUs (Intel Xeon).", "r²SCAN saddle search and search for lower states, in the DFT code (119 atoms): 1,413 s on 8 vCPUs (Intel Xeon).", "r²SCAN saddle searches and searches for lower states under strain, in the DFT code (119 atoms): 2,583 s on 8 vCPUs (Intel Xeon).", "HSE06 relaxation and search for lower states of the perfect supercell, in the DFT code (120 atoms): 22 s on one H200.", "HSE06 relaxation and search for lower states, in the DFT code (119 atoms): 23 s on one H100.", "HSE06 saddle search and search for lower states, in the DFT code (119 atoms): 26 s on one H100.", "PBEsol relaxation and search for lower states of the perfect supercell, in the DFT code (120 atoms): 75 s on 8 vCPUs (AMD EPYC).", "PBEsol relaxation and search for lower states, in the DFT code (119 atoms): 103 s on 8 vCPUs (AMD EPYC).", "PBEsol saddle search and search for lower states, in the DFT code (119 atoms): 401 s on 8 vCPUs (Intel Xeon)."]}